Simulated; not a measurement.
{"material": "amorphous SiO₂/largely crystalline HfO₂ with an oxide layer of 50% Al and 50% Be, at 3.6×10¹⁴ cations/cm²", "family": "thinner and thicker dipole layers between amorphous silica and largely crystalline hafnia", "design": {"dopant": "Be", "codopant": "Al", "share": 50, "cations": 4}, "added_cations_1e14_per_cm2": {"Al": 1.81, "Be": 1.81}, "method": "Learned potentials made this structure. NEP89 quenched the two films, and PET-MAD relaxed them, and then, with every mass set to 25 u, melted the middle of the stack at 5000 K, held it at 3200 K for 4.5 ps, cooled it to 1400 K in 9 ps and then to 100 K, and relaxed it. r²SCAN at 500 eV (PAW, Γ point, dipole correction) then relaxed it for up to 12 steps, towards 0.12 eV/Å. Atoms tagged 0 stayed where the potentials put them, and those tagged 2 moved as one body. The undoped stacks' and crystalline oxides' values were calculated beforehand in the DFT code, with the same PAW files. A threshold shift is the vacuum step of a blank, which is the same stack with a layer of HfO₂, less this stack's. The blank's layer has as many cations as this one. What HSE06 adds to the blank is taken from a blank with eight. No cell was tested for whether bonds still join the silica to the hafnia.", "check_against_measurements": "At this dose the method failed its check. With La, Al and Y, mean shifts from the blank were 0.165 V off, where predicting no shift gives 0.166, though the three came out in the measured order. From the stack with no layer, which wasn't the check's zero, they were 0.05 V off. The measured values were interpolated or scaled from other doses, and the other elements and quantities are unchecked at this one. Measured with Al alone, in other stacks: +40 mV for each 10¹⁴/cm² (Suarez-Segovia et al., IEEE Electron Device Letters), and +0.12 V for 0.56 nm of its oxide (Zheng et al., IEEE Transactions on Electron Devices, 2022). No measured shift was compared for Be.", "limits": "There is no silicon channel, gate metal or fixed charge, and the layer was put at the interface by hand. The potentials have no explicit long-range electrostatics. PET-MAD's energies favour large dipoles more than r²SCAN's do, so it probably exaggerates differences between layers. The slab's free faces can set its gap. The melt's height is fixed by an assumed volume for each oxide, which the added thickness mostly repeats.", "note": "This is one small glass. Its step scatters from glass to glass by 0.6 to 1.2 V, depending on the layer, so only the mean of many is a prediction. A state's shares are as the DFT code divides it among the atoms, and another division would give other shares.", "zero_of_the_shifts": "The blank only adds HfO₂ to HfO₂, which should shift nothing, yet its vacuum step lies 0.21 ± 0.05 V from that of the stack with no layer, for an unknown cause. So the zero of these shifts is unsure by about that much, and those from the blank were mostly more negative than the measured ones.", "threshold_shift_of_all_cells_V": {"mean": 0.135, "standard_error": 0.071, "cells": 126, "mean_from_the_stack_with_no_layer": 0.341}, "r2SCAN": {"vacuum_step_hafnia_less_silica_eV": -1.722, "slab_gap_eV": 4.362, "highest_filled_state_shares": {"O": 0.95, "Si": 0.0, "Hf": 0.04, "Be": 0.0, "Al": 0.0}, "lowest_empty_state_shares": {"O": 0.39, "Si": 0.0, "Hf": 0.61, "Be": 0.0, "Al": 0.0}, "threshold_shift_V": 0.64, "largest_force_left_eV_per_angstrom": 0.117, "dopants": {"Al": {"effective_coordination_number": 4.18, "oxygen_bond_angstrom": 1.802, "share_of_its_oxygens_on_Si": 0.29, "share_of_its_oxygens_on_Hf": 0.71}, "Be": {"effective_coordination_number": 3.32, "oxygen_bond_angstrom": 1.583, "share_of_its_oxygens_on_Si": 0.14, "share_of_its_oxygens_on_Hf": 0.86}}, "Si_O_Si_bridges": 41, "oxygens_on_one_Si": 14, "O_O_bonds": 0}, "structure_from_the_learned_potentials": {"cell_angstrom": [10.5, 10.5, 28.0], "elements": "O O Si Si Si Si O Si O O O Si O O O O O O O O Si Si Si Si O O O O O O O Si O O O O O O Si O Si O O O Si Si Si Si O O Si Si Si O O O Si O O O O O O Si Si Si O O O O O O Hf O O O Hf O Hf O O Hf Hf O Hf O O O O Hf O Hf Hf O O O O O O O O O O O O O O O O Hf O O Hf Hf O Hf O O O O Hf Hf Hf O Hf Hf Hf Hf O O O O O O Hf O O O O Hf Hf O O Hf Be Be O Al O O O O Al", "tags": "010000111110011101010010010000100010011011011011111011111011000100110000112111222221222122211122112221212111111212222112121212211211222112112121111111111", "positions_angstrom": [[1.488, 1.186, 7.297], [3.079, 9.747, 14.748], [5.208, 3.607, 6.641], [2.001, 6.512, 8.862], [0.108, 1.765, 7.992], [2.524, 10.424, 7.071], [10.263, 2.689, 11.666], [6.902, 0.249, 12.599], [5.724, 3.708, 12.866], [4.246, 6.198, 16.519], [6.723, 1.617, 11.738], [10.142, 4.735, 8.292], [2.964, 9.984, 8.59], [9.13, 7.945, 10.994], [3.528, 1.628, 9.982], [5.611, 10.086, 13.274], [0.076, 7.246, 5.498], [6.911, 6.323, 16.424], [6.92, 10.474, 6.51], [3.634, 1.635, 12.726], [5.449, 0.636, 6.844], [6.545, 5.991, 6.783], [3.7, 6.331, 11.221], [3.738, 6.014, 6.506], [5.057, 3.62, 8.258], [6.548, 3.744, 10.256], [7.717, 6.801, 6.027], [5.443, 2.107, 6.164], [2.614, 6.814, 5.674], [1.752, 9.341, 6.14], [2.432, 6.93, 10.348], [5.653, 4.68, 9.321], [9.348, 0.839, 7.482], [1.266, 7.563, 7.866], [7.305, 9.679, 11.423], [9.539, 5.99, 7.471], [3.376, 6.123, 8.091], [4.015, 10.068, 10.995], [9.524, 4.102, 11.242], [9.103, 8.836, 6.613], [3.109, 0.956, 11.404], [0.494, 1.797, 9.504], [10.342, 3.314, 7.511], [7.964, 0.691, 13.778], [6.776, 3.22, 11.734], [9.23, 7.217, 6.427], [5.719, 3.249, 14.405], [8.582, 0.54, 15.282], [4.635, 5.425, 10.281], [9.28, 4.292, 9.636], [0.168, 1.267, 10.962], [4.172, 0.146, 9.469], [1.234, 7.201, 14.395], [8.177, 3.918, 12.153], [10.138, 5.526, 11.731], [8.447, 6.584, 13.425], [9.564, 6.964, 12.277], [7.96, 9.428, 8.707], [1.513, 0.65, 11.606], [9.576, 0.08, 10.715], [6.523, 4.466, 6.215], [3.907, 4.44, 6.078], [3.986, 0.092, 6.324], [8.501, 9.382, 10.375], [1.427, 7.761, 6.249], [8.323, 10.082, 7.28], [4.511, 7.561, 11.841], [3.165, 5.288, 12.354], [5.176, 6.732, 6.316], [1.083, 5.178, 8.902], [6.45, 5.825, 8.434], [5.37, 0.556, 8.463], [3.929, 1.64, 18.41], [5.549, 5.76, 18.753], [7.436, 4.346, 20.68], [0.999, 8.092, 15.754], [5.799, 9.897, 16.975], [9.059, 5.561, 18.869], [7.436, 8.127, 22.059], [0.441, 6.88, 20.477], [3.936, 4.352, 20.689], [5.687, 5.463, 20.963], [3.934, 8.13, 22.065], [9.446, 2.902, 18.526], [5.686, 0.219, 20.972], [0.436, 4.351, 20.689], [9.186, 1.581, 22.452], [2.222, 0.766, 18.921], [2.185, 1.586, 22.459], [3.936, 2.882, 22.083], [5.686, 1.583, 22.449], [0.049, 4.588, 17.932], [7.617, 7.042, 18.34], [1.977, 5.586, 18.653], [2.186, 9.278, 22.496], [2.186, 4.031, 22.502], [4.431, 3.954, 15.146], [9.108, 9.539, 15.351], [9.182, 4.026, 22.501], [0.439, 9.605, 20.679], [3.928, 1.633, 20.496], [3.983, 0.448, 16.77], [2.184, 6.836, 22.443], [9.172, 0.334, 18.841], [7.434, 1.628, 20.494], [9.672, 5.11, 16.227], [6.811, 3.382, 17.868], [7.422, 0.624, 16.561], [2.773, 7.473, 13.955], [3.542, 1.173, 14.628], [5.76, 0.729, 18.746], [3.924, 6.881, 20.479], [4.552, 8.442, 13.613], [0.438, 8.128, 22.064], [5.688, 9.274, 22.491], [2.186, 0.224, 20.977], [7.436, 9.601, 20.673], [0.828, 10.18, 17.045], [6.221, 8.486, 18.228], [3.934, 9.605, 20.679], [7.732, 1.788, 18.406], [0.436, 2.881, 22.084], [5.464, 4.512, 17.083], [9.187, 6.831, 22.431], [0.372, 1.294, 18.318], [9.186, 5.462, 20.963], [2.186, 5.468, 20.968], [3.586, 6.76, 18.343], [5.519, 1.74, 14.83], [5.689, 4.028, 22.502], [1.002, 2.875, 17.187], [3.139, 8.488, 17.637], [5.684, 6.834, 22.43], [0.438, 1.633, 20.497], [7.436, 2.879, 22.08], [3.99, 3.454, 17.813], [9.117, 8.009, 17.645], [9.185, 9.272, 22.489], [9.667, 1.66, 15.73], [8.18, 5.52, 15.071], [9.188, 0.218, 20.972], [5.492, 8.571, 15.559], [7.434, 6.875, 20.475], [3.395, 5.481, 14.254], [0.626, 2.244, 15.735], [5.478, 7.002, 15.723], [5.194, 6.547, 14.226], [2.325, 9.378, 16.371], [0.262, 7.623, 13.175], [1.437, 5.636, 14.778], [6.971, 3.951, 15.174], [1.862, 1.988, 14.949], [10.12, 8.927, 16.588]]}, "structure_after_r2SCAN": {"cell_angstrom": [10.5, 10.5, 28.0], "elements": "O O Si Si Si Si O Si O O O Si O O O O O O O O Si Si Si Si O O O O O O O Si O O O O O O Si O Si O O O Si Si Si Si O O Si Si Si O O O Si O O O O O O Si Si Si O O O O O O Hf O O O Hf O Hf O O Hf Hf O Hf O O O O Hf O Hf Hf O O O O O O O O O O O O O O O O Hf O O Hf Hf O Hf O O O O Hf Hf Hf O Hf Hf Hf Hf O O O O O O Hf O O O O Hf Hf O O Hf Be Be O Al O O O O Al", "tags": "010000111110011101010010010000100010011011011011111011111011000100110000112111222221222122211122112221212111111212222112121212211211222112112121111111111", "positions_angstrom": [[1.488, 1.186, 7.297], [2.796, 10.085, 14.549], [5.208, 3.607, 6.641], [2.001, 6.512, 8.862], [0.108, 1.765, 7.992], [2.524, 10.424, 7.071], [10.271, 2.723, 11.662], [6.881, 0.369, 12.503], [5.706, 3.681, 12.826], [3.956, 6.486, 16.346], [6.674, 1.648, 11.53], [10.142, 4.735, 8.292], [2.964, 9.984, 8.59], [9.088, 7.948, 10.856], [3.516, 1.642, 9.914], [5.614, 10.23, 13.217], [0.076, 7.246, 5.498], [6.646, 6.627, 16.302], [6.92, 10.474, 6.51], [3.583, 1.834, 12.631], [5.449, 0.636, 6.844], [6.545, 5.991, 6.783], [3.706, 6.361, 11.188], [3.738, 6.014, 6.506], [5.057, 3.62, 8.258], [6.617, 3.828, 10.24], [7.717, 6.801, 6.027], [5.443, 2.107, 6.164], [2.614, 6.814, 5.674], [1.752, 9.341, 6.14], [2.423, 6.95, 10.339], [5.653, 4.68, 9.321], [9.348, 0.839, 7.482], [1.266, 7.563, 7.866], [7.346, 9.719, 11.438], [9.539, 5.99, 7.471], [3.376, 6.123, 8.091], [3.992, 10.135, 11.035], [9.515, 4.13, 11.251], [9.103, 8.836, 6.613], [3.082, 1.052, 11.356], [0.496, 1.82, 9.501], [10.342, 3.314, 7.511], [7.837, 1.042, 13.677], [6.778, 3.242, 11.7], [9.23, 7.217, 6.427], [5.595, 3.357, 14.389], [8.413, 0.84, 15.19], [4.609, 5.392, 10.283], [9.284, 4.31, 9.646], [0.154, 1.298, 10.955], [4.172, 0.146, 9.469], [1.093, 7.475, 14.288], [8.176, 3.909, 12.173], [10.094, 5.572, 11.748], [8.269, 6.711, 13.249], [9.466, 7.027, 12.176], [7.96, 9.428, 8.707], [1.507, 0.688, 11.592], [9.58, 0.102, 10.7], [6.523, 4.466, 6.215], [3.907, 4.44, 6.078], [3.986, 0.092, 6.324], [8.498, 9.415, 10.341], [1.427, 7.761, 6.249], [8.323, 10.082, 7.28], [4.528, 7.626, 11.723], [3.156, 5.4, 12.374], [5.176, 6.732, 6.316], [1.083, 5.178, 8.902], [6.45, 5.825, 8.434], [5.37, 0.556, 8.463], [3.577, 1.982, 18.254], [5.216, 6.151, 18.602], [7.09, 4.741, 20.519], [0.834, 8.412, 15.601], [5.507, 10.296, 16.738], [8.734, 5.912, 18.71], [7.091, 8.522, 21.898], [0.096, 7.275, 20.316], [3.591, 4.747, 20.528], [5.341, 5.857, 20.802], [3.589, 8.525, 21.903], [9.13, 3.242, 18.332], [5.341, 0.613, 20.81], [0.091, 4.746, 20.528], [8.84, 1.976, 22.29], [1.874, 1.13, 18.781], [1.84, 1.981, 22.298], [3.59, 3.277, 21.922], [5.341, 1.978, 22.288], [-0.259, 4.932, 17.805], [7.352, 7.432, 18.174], [1.634, 5.924, 18.508], [1.841, 9.673, 22.334], [1.841, 4.425, 22.341], [4.314, 4.171, 15.027], [8.914, 9.831, 15.206], [8.837, 4.421, 22.34], [0.094, 10.0, 20.518], [3.583, 2.028, 20.335], [3.549, 0.717, 16.639], [1.839, 7.23, 22.281], [8.852, 0.688, 18.693], [7.089, 2.023, 20.333], [9.399, 5.425, 16.063], [6.529, 3.767, 17.833], [7.219, 0.942, 16.412], [2.617, 7.732, 13.779], [3.233, 1.496, 14.527], [5.417, 1.103, 18.536], [3.579, 7.276, 20.317], [4.405, 8.668, 13.4], [0.093, 8.523, 21.903], [5.343, 9.669, 22.33], [1.841, 0.619, 20.816], [7.091, 9.996, 20.512], [0.593, 10.488, 16.901], [6.047, 8.941, 17.995], [3.589, 10.0, 20.518], [7.419, 2.125, 18.252], [0.091, 3.276, 21.922], [5.208, 4.835, 16.979], [8.842, 7.226, 22.27], [0.044, 1.627, 18.114], [8.841, 5.857, 20.802], [1.84, 5.863, 20.807], [3.263, 7.059, 18.182], [5.257, 1.888, 14.912], [5.344, 4.423, 22.34], [0.764, 3.244, 17.073], [2.88, 8.79, 17.503], [5.339, 7.229, 22.268], [0.092, 2.028, 20.335], [7.091, 3.274, 21.918], [3.708, 3.795, 17.675], [8.902, 8.311, 17.473], [8.84, 9.666, 22.328], [9.495, 1.943, 15.696], [7.89, 5.773, 14.935], [8.842, 0.613, 20.811], [5.143, 8.869, 15.451], [7.089, 7.27, 20.314], [3.246, 5.739, 14.262], [0.403, 2.654, 15.614], [5.233, 7.316, 15.612], [5.065, 6.812, 14.131], [2.136, 9.754, 16.24], [0.083, 7.797, 13.078], [1.292, 5.931, 14.741], [6.827, 4.113, 15.141], [1.607, 2.435, 14.774], [9.938, 9.203, 16.428]]}, "run_times": ["melt and quench of 2 cells with the learned potential PET-MAD, 64 runs (153 atoms): 2,022 to 5,559 s each on 4 vCPUs (AMD EPYC, Intel Xeon).", "r²SCAN relaxation, 128 runs (153 atoms): 87 to 717 s each on 16 vCPUs (AMD EPYC, Intel Xeon).", "HSE06 single point, 4 runs (153 atoms): 352 to 826 s each on 16 vCPUs (AMD EPYC, Intel Xeon)."]}